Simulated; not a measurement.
{"property": "core-level binding energies and their shifts (XPS)", "surface": "Ge(100)-(2×1), with one H on each dimer atom", "species": "What this step leaves on the surface.", "step": "Ligand exchange on a hydrogen-ended face, on Ge(100)-(2×1), with one H on each dimer atom: SiMe₃(NMe₂) binds at Ge–H and loses NMe₂ as HNMe₂", "equation": "Ge–H* + SiMe₃(NMe₂) → Ge–SiMe₃* + HNMe₂", "notation": "A star marks what is bound to the surface. Me is methyl and NMe₂ is dimethylamido.", "molecules": ["SiMe₃(NMe₂), (dimethylamino)trimethylsilane (DMATMS)", "HNMe₂, dimethylamine"], "structure_from": "r²SCAN+rVV10 in our DFT code relaxed it, after a search with a learned potential. In that functional the step's energy is -0.10 eV, where a negative one is downhill. That doesn't show that the step occurs, and the product may have lower forms.", "series": ["Core levels after a step on several surfaces: SiMe₃(NMe₂) binds at X–H and loses NMe₂ as HNMe₂, changing the surface", "Core levels after a step on Ge(100)-(2×1), with one H on each dimer atom: a precursor of Si binds at Ge–H and loses NMe₂ as HNMe₂, changing the rest of the precursor"], "slab": "The slab was cut from the bulk crystal, with 7 atomic layers and an H-capped back. The lowest 2 layers and their H are held. Here its cell has 56 Ge, 32 H, Si and 3 C in all, on 1.28 nm², which makes 0.78 of the added species per nm².", "definition": "A binding energy is the energy that takes one electron out of that atom's core shell, with the other electrons relaxed and the nuclei held, as in the main line of an X-ray photoelectron spectrum (XPS). It counts from the clean face's vacuum level, with the substrate's own lines held where they are on the clean face, as spectra are aligned in practice. A measured spectrum counts from the sample's Fermi level, and so lies several eV lower, so it's the distances between the lines here, the substrate's included, that compare with one. A shift is this line less the other, so that a positive one is a higher binding energy. Its initial-state part is the change in the depth of the shell's Kohn–Sham level without a hole, and its final-state part is the rest, which is negative where the hole is better screened. Satellites, multiplets and vibrations are left out.", "method": "Plane-wave PAW DFT in VASP 6.6.1, in r²SCAN, HSE06 and PBEsol, all on that one structure, with a cutoff of 450 eV, real-space projectors, Gaussian smearing of 0.05 eV, a shifted 2×2 mesh, and the Coulomb kernel cut off across the vacuum. The PAW files are Ge_d, H, Si_GW and C. Each energy is the difference of two self-consistent total energies, with and without the hole (ΔSCF). The hole is spherical and has no spin, and the rest of the core is frozen. The runs have no spin. The electron leaves the slab. Our own classical correction turns the thin slab, with a hole in every cell, into a thick solid with one hole. It treats the hole as a charge in a layered dielectric (after Komsa and Pasquarello, Phys. Rev. Lett. 110, 095505, 2013), whose permittivity is the slab's own answer to a field in r²SCAN. With a hole the bands' fillings are held, with few or no empty bands, so VASP's warnings of too few bands and of their order are expected. The energy is minimised until a step gains under 3 meV, or for at most 16 steps (twice, if those still gain over 30), in PBEsol from the ground state's orbitals, and then in each other functional from the last one's. That aims at the state which grows out of the ground state, though where the hole pulls an empty level down, electrons can drift into it. Ge's 3d shell is in the valence, so a hole in its 3p shell stands in for one in 3d. HSE06 took one point of that mesh, plus r²SCAN's change from there to the whole mesh. Charges are Bader's, from critic2, and count the hole's own. They're only a rough guide to a shift, since a hole makes its atom's basin swell, and the border between two atoms of one element moves easily. So a species' gain of Bader electrons overstates what the hole draws from the slab, most of all where its atom is bonded to the surface. A bond here is a distance within about 0.4 Å of the sum of two covalent radii. For H that is 0.3 Å, so a line's fragment may be named without an H that bridges to the surface.", "scale": "The calculation gives only differences, so each functional is made to match one measured line of each element, which no shift depends on: Si 2p3/2 at 107.1 eV in SiH4 gas (our estimate from the 107.3 eV that Ozaki et al., 2016 give for Si 2p, which we take for the doublet's centre); C 1s at 290.84 eV in CH4 gas (as given by Wang and Chong, 2025); Ge 3d5/2 at 36.85 eV in GeH4 gas (our estimate from the unresolved doublet's 36.9 eV in Perry and Jolly, 1973, on a later calibration).", "known_errors": "Our lab check was on bare and ended faces of Si, Ge, diamond and SiC, small organic molecules on Si and Ge, and bare III–V faces. r²SCAN missed 31 measured shifts between two lines of one element in one sample by 0.12 eV on average, or 25% of their mean size (HSE06 by 0.12 eV and PBEsol by 0.14 eV), and by 0.6 at most, and had the right sign in 24 of the 25 of 0.2 eV or more. It missed 6 distances between lines of unlike elements by 0.17 eV on average, or 0.06% (HSE06 by 0.16 eV and PBEsol by 0.24 eV), and by 0.3 at most. In a change of those from one species or surface to another it missed by 0.23 eV, or 25% of the changes' mean size. That met our own marks. It had no case like this one, with such a species on this sort of substrate, so these values' errors may be larger. On the molecules by which we chose the PAW files, r²SCAN's shifts differed on average from those of all-electron PySCF, whose whole core relaxes, by 0.18 eV for Si (7%; 6 molecules; 0.11 eV in the final-state part alone), 0.05 eV for C (1%; 10 molecules; 0.03 eV in the final-state part alone) and 0.04 eV for Ge (1%; 5 molecules; 0.10 eV in the final-state part alone). In tests on a few insulators and semiconductors, a line moved by 0.03 eV on average and 0.16 at most with the holes twice as far apart, at the same coverage (21 holes, in PBEsol); by 0.03 eV on average and 0.10 at most with a thicker slab (9 holes, in PBEsol); by 0.01 eV on average and 0.08 at most with a finer k-mesh (15 holes, in PBEsol); by 0.03 eV on average and 0.13 at most with a cutoff of 600 eV and exact projectors (9 holes, in r²SCAN). No shift of a surface species from a free molecule was checked against measurements, and such a one also has the error of the face's vacuum level. The lines are for this coverage, and include the field of the species in the other cells. In three PBEsol tests outside metals, a quarter of the coverage moved a line by 0.14 to 0.37 eV, or 14 to 27% of the species' change to the vacuum level. A line also depends on its structure: bonds 0.02 Å shorter moved one molecule's Hf 4f by 0.22 eV.", "substrate": {"about": "Its own lines are of a hole on one atom near the clean slab's middle, which is only 4 Å under its outermost atoms, moved by their initial-state shifts to the mean of that element's atoms there.", "binding_energy_eV": {"Ge 3d5/2": {"r²SCAN": 33.66, "HSE06": 33.71, "PBEsol": 33.7}}, "standard_deviation_of_those_atoms'_levels_in_r²SCAN_eV": {"Ge": 0.12}, "electronic_permittivity_in_the_slab's_middle_in_r²SCAN": 15.4, "change_of_the_vacuum_level_from_the_clean_face's_in_r²SCAN_eV": -0.34}, "lines": [{"line": "Si 2p3/2", "atom": "Si1", "which_is": "Si in C3H9Si, bonded to 3 C, and to Ge of the surface", "atoms_like_it_with_itself": 1, "bond_lengths_ang": {"C": [1.87, 1.87, 1.87], "surface Ge": [2.4]}, "height_over_the_clean_face's_outermost_heavy_atom_ang": 2.3, "binding_energy_eV": {"r²SCAN": 104.51, "HSE06": 104.51, "PBEsol": 104.52}, "shifts": [{"from": "free SiMe3(NMe2)'s Si bonded to N and 3 C", "eV": {"r²SCAN": -1.35, "HSE06": -1.37, "PBEsol": -1.33}, "initial-state_part_in_r²SCAN_eV": 0.76, "final-state_part_in_r²SCAN_eV": -2.11}], "in_r²SCAN": {"bader_charge_without_and_with_the_hole_e": [2.37, 1.24], "species'_gain_of_bader_electrons_with_the_hole": 0.79, "correction_for_the_hole's_images_already_included_eV": 2.64}}, {"line": "C 1s", "atom": "C2", "which_is": "C in C3H9Si, bonded to 3 H and Si", "atoms_like_it_with_itself": 3, "bond_lengths_ang": {"H": [1.09, 1.09, 1.09], "Si": [1.87]}, "height_over_the_clean_face's_outermost_heavy_atom_ang": 3.4, "binding_energy_eV": {"r²SCAN": 288.83, "HSE06": 288.83, "PBEsol": 288.83}, "shifts": [{"from": "free SiMe3(NMe2)'s C bonded to 3 H and Si", "eV": {"r²SCAN": -0.85, "HSE06": -0.87, "PBEsol": -0.91}, "initial-state_part_in_r²SCAN_eV": 0.67, "final-state_part_in_r²SCAN_eV": -1.52}], "in_r²SCAN": {"bader_charge_without_and_with_the_hole_e": [-0.74, -1.42], "species'_gain_of_bader_electrons_with_the_hole": 0.37, "range_of_the_like_atoms'_initial-state_shifts_from_this_one_eV": [-0.08, 0.0], "correction_for_the_hole's_images_already_included_eV": 2.9}}, {"line": "Ge 3d5/2", "atom": "Ge3", "which_is": "surface Ge bonded to 3 Ge, and to Si of the species", "atoms_like_it_with_itself": 1, "bond_lengths_ang": {"Ge": [2.46, 2.46, 2.51], "species Si": [2.4]}, "height_over_the_clean_face's_outermost_heavy_atom_ang": 0.1, "binding_energy_eV": {"r²SCAN": 33.5, "HSE06": 33.57, "PBEsol": 33.56}, "shifts": [{"from": "the substrate's own line", "eV": {"r²SCAN": -0.15, "HSE06": -0.14, "PBEsol": -0.15}, "initial-state_part_in_r²SCAN_eV": -0.23, "final-state_part_in_r²SCAN_eV": 0.08}], "in_r²SCAN": {"bader_charge_without_and_with_the_hole_e": [-0.22, -0.63], "correction_for_the_hole's_images_already_included_eV": 2.3}}], "agreement_of_the_functionals": {"shifts_whose_sign_they_agree_on": 3, "shifts_whose_sign_they_disagree_on": 0, "their_mean_span": "0.04 eV, or 5% of the shifts' mean size"}, "clean_face's_top_atoms'_binding_energies_in_r²SCAN_eV": ["Ge bonded to H and 3 Ge, 0.0 Å deep: 33.81", "Ge bonded to 4 Ge, 1.3 Å deep: 33.65"], "structure": {"about": "In Å, with z along the outward normal. The atoms with lines are numbered, and the rest of the species and the slab's nearest atoms follow.", "cell_ang": [[11.313, 0.0, 0.0], [0.0, 11.313, 0.0], [0.0, 0.0, 24.0]], "atoms": ["Si1 0.00 0.00 0.00", "C2 1.47 -0.41 1.08", "Ge3 0.45 -0.81 -2.21", "C -0.21 1.86 -0.12", "H -0.93 2.13 -0.90", "H -0.57 2.27 0.82", "H 0.74 2.35 -0.37", "C -1.56 -0.78 0.67", "H -1.79 -0.37 1.66", "H -1.46 -1.86 0.76", "H -2.42 -0.58 0.02", "H 1.58 -1.49 1.22", "H 1.35 0.04 2.07", "H 2.40 -0.03 0.65", "H 2.96 2.38 -0.87", "H -3.15 2.71 -0.85", "Ge -1.39 -1.78 -3.53", "Ge 1.42 1.01 -3.56", "Ge 2.21 -2.58 -2.30", "H -2.78 -3.31 -0.86", "H 2.62 -2.99 -0.87", "Ge -3.47 3.08 -2.30", "Ge 3.29 1.99 -2.32", "Ge -1.58 4.02 -3.54", "H -0.24 5.52 -0.85", "H 5.43 -0.14 -0.86"]}, "run_times": ["the ground state of a slab in VASP, in PBEsol and then r²SCAN, with its answer to a field (92 atoms): 1,155 s on 16 vCPUs (AMD EPYC).", "the ground state of a slab in VASP, in PBEsol and then r²SCAN and then HSE06 (92 atoms): 2,074 s on 16 vCPUs (AMD EPYC).", "a core hole of a slab in VASP, in PBEsol and then r²SCAN, 3 runs (92 atoms): 417 to 914 s each on 16 vCPUs (AMD EPYC, Intel Xeon).", "a core hole of a slab in VASP, in PBEsol and then r²SCAN and then HSE06, 3 runs (92 atoms): 1,005 to 1,592 s each on 16 vCPUs (AMD EPYC, Intel Xeon)."]}